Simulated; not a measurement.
{"formula": "Ag2AlBSe4", "space_group": "I-4", "property": "self-trapping of a carrier as a small polaron", "of": {"carrier": "electron"}, "method": {"name": "r²SCAN supercell at one k-point, searched from several distortions in PBEsol, with the carrier's self-interaction avoided by taking its energy from an orbital of the distorted, neutral cell and its forces from a run with a twentieth of it", "program": "VASP 6.6.1, with our DFT code for the permittivities", "known_error": "In 34 cases in oxides and halides, of which only three were free holes, it agreed with measurement on whether a carrier traps itself."}, "notes": ["A starting distortion around a single atom was calculated for Ag and B, and for no other element.", "Only a few of the crystal's bonds and sites were distorted, so a trap elsewhere isn't ruled out.", "The remaining notes are on the crystal's structure and ground state.", "r²SCAN puts Cu's and Ag's filled d levels too high, so such a compound's gap is typically 0.6 to 1.1 eV too narrow, and can close."], "structure": {"cell": {"a": 5.87, "c": 10.145}, "sites": [["Ag", "2a", 0, 0, 0], ["Ag", "2c", 0, 0.5, 0.25], ["Al", "2b", 0, 0, 0.5], ["B", "2d", 0, 0.5, 0.75], ["Se", "8g", 0.191, 0.2773, 0.635]], "relaxed_in": "r²SCAN", "starting_structure": "a calculated one from the Alexandria database"}, "values": {"trapping_energy_eV": 0.0}, "ground_state": {"method": "r²SCAN", "program": "our DFT code", "energy_above_hull_meV_per_atom": 37, "magnetic_order": "none"}, "notes_on_the_results": {"notes": ["The supercell has 48 atoms, and its images lie 10.6 Å apart. In that cell, at one mean-value k-point, away from Γ, VASP relaxed four starting distortions with PBEsol, in which none bound the electron, and then the likeliest of them with r²SCAN. In r²SCAN, at that k-point, the undistorted cell's lowest empty orbital is 47% on Se, 31% on Ag, 16% on B and 6% on Al, counting only what lies within spheres about the atoms, which would miss much of it if it is s-like.", "No self-trapped electron was found. From the likeliest starting structure it spread too far to count as localised in both functionals, even when the forces that it exerts on the atoms were artificially increased. So the trapping energy is given as 0. A large polaron, wider than the cell, isn't ruled out."]}, "run_times": {"this_property": ["Our DFT code, r²SCAN single point (8 atoms, 4×4×4 k-mesh): 5 s on 4 vCPUs (AMD EPYC 9R45).", "Our DFT code, r²SCAN DFPT Γ-point phonons, permittivity and Born charges with their ground state (8 atoms, 5×5×5 k-mesh, further k-points of its own for the field's response): 48 s on 16 vCPUs (AMD EPYC)."]}}